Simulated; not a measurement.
{"formula": "CsNaThCl6", "space_group": "P-31c", "property": "spin–orbit splittings at the band edges", "method": {"name": "r²SCAN with spin–orbit coupling", "program": "dft", "known_error": "In our tests on 11 semiconductors with no atom heavier than tellurium, r²SCAN's split-off energies were typically 5% under the measured ones (in Carrier and Wei, arXiv:cond-mat/0403409), while its gaps are usually too narrow, and its spin splittings have had only one test against measurement (Sakano et al., arXiv:1205.3005)."}, "notes": ["The bands, and so the gap, were made self-consistent with spin–orbit coupling, with no atom moved.", "The crystal has an inversion, which with time reversal keeps every level twofold, so no band's spins are split.", "Coordinates of k are in the reciprocal axes of the conventional cell.", "The remaining notes are on the crystal's structure and ground state.", "The gap of a halide in r²SCAN+rVV10 is typically 25 to 35% too narrow, by our tests."], "structure": {"cell": {"a": 7.15, "c": 14.808}, "sites": [["Cs", "2b", 0, 0, 0], ["Na", "2c", "1/3", "2/3", 0.25], ["Th", "2d", "2/3", "1/3", 0.25], ["Cl", "12i", 0.0088, 0.3795, 0.645]], "relaxed_in": "r²SCAN+rVV10", "starting_structure": "a calculated one from the Alexandria database"}, "values": {"r²SCAN_gap_without_the_coupling_eV": 5.39, "r²SCAN_gap_with_the_coupling_eV": 5.29, "valence_top_at": "near k = (0.17, 0.17, 0.5)", "conduction_bottom_at": "Γ", "valence_spin_splitting_meV": 0, "valence_spin_splitting_coefficient_α_eV_Å": 0, "conduction_spin_splitting_meV": 0, "conduction_spin_splitting_coefficient_α_eV_Å": 0}, "ground_state": {"method": "r²SCAN+rVV10", "program": "dft", "energy_above_hull_meV_per_atom": 58, "magnetic_order": "none"}, "notes_on_the_results": {"notes": ["Without the coupling, neither edge is a threefold level that lies clear of the other bands, so no split-off energy is given."]}, "run_times": {"this_property": ["r²SCAN single point, 2 runs (18 atoms): 13 s (32 k-points) and 18 s (75 k-points) on 4 vCPUs (Intel Xeon).", "r²SCAN single point with band energies, 2 runs (18 atoms, 32 k-points): 9 s (bands at 25 k-points) and 11 s (bands at 30 k-points) on 16 vCPUs (Intel Xeon).", "r²SCAN+SOC single point with band energies (18 atoms, 32 k-points, with a search for the band edges over many further k-points): 25 s on 16 vCPUs (Intel Xeon).", "Together these used 14 vCPU-minutes."]}}